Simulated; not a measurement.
{"formula": "Ca3AlP3", "space_group": "Pnma", "property": "band gap", "method": {"name": "HSE06, without phonons or spin–orbit coupling, but for the values that name the coupling", "program": "dft", "known_error": "In our tests on 150 semiconductors to which it gave 1 to 4 eV, HSE06 missed the measured gap by 0.3 eV on average, and was up to about 1 eV too narrow in ionic ones."}, "caution": "The crystal's structure or ground state is in some doubt; see the notes after the results.", "structure": {"cell": {"a": 11.985, "b": 4.072, "c": 13.081}, "sites": [["Ca", "4c", 0.0716, 0.25, 0.1043], ["Ca", "4c", 0.2732, 0.25, 0.2902], ["Ca", "4c", 0.3548, 0.25, 0.001], ["Al", "4c", 0.0568, 0.25, 0.7027], ["P", "4c", 0.0414, 0.25, 0.3506], ["P", "4c", 0.0976, 0.25, 0.8822], ["P", "4c", 0.24, 0.25, 0.6271]], "relaxed_in": "r²SCAN", "starting_structure": "a calculated one from the Alexandria database"}, "values": {"band_gap_eV": 1.56, "gap_type": "direct", "valence_top_at": "Γ", "conduction_bottom_at": "Γ", "least_direct_gap_eV": 1.56, "band_gap_with_spin_orbit_eV": 1.56}, "ground_state": {"method": "r²SCAN", "program": "dft", "energy_above_hull_meV_per_atom": 0, "band_gap_eV": 1.2, "magnetic_order": "none"}, "notes_on_the_results": {"notes": ["Spin–orbit coupling doesn't change the gap in r²SCAN on this structure, and so is taken not to change HSE06's.", "The remaining notes are on the crystal's structure and ground state.", "Learned potentials relaxed some other structures of this formula and put them higher, and DFT didn't calculate them, so one may still be lower."]}, "run_times": {"this_property": ["HSE06 single point with band energies (28 atoms, 24 k-points, bands at 2 k-points): 38 s on 32 vCPUs (AMD EPYC).", "r²SCAN+SOC single point with band energies (28 atoms, 20 k-points, with a search for the band edges over many further k-points): 34 s on 16 vCPUs (AMD EPYC).", "Together these used 29 vCPU-minutes.", "Of these, the runs added for a study of the band edges with spin–orbit coupling (methods run: r²SCAN+SOC) used 9.1 vCPU-minutes.", "A calculation may also rest on runs that weren't added for it."]}}